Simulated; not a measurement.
{"formula": "Ag2SnTe2Se", "space_group": "Cmc2_1", "property": "point defect", "of": {"defect": "Te vacancy"}, "method": {"name": "HSE06 supercell at one k-point, with the atoms held where r²SCAN+rVV10 left them after a search in PBEsol, and corrected for its size", "program": "VASP 6.6.1, with our DFT code for the band gap and the permittivities, and pydefect 0.10.1 for the correction", "known_error": "Seven anion vacancies' levels were 0.5 eV from measured ones on average."}, "notes": ["The remaining notes are on the crystal's structure and ground state.", "The ground state's two gaps alone don't show whether spin–orbit coupling has inverted the bands.", "r²SCAN+rVV10 puts Cu's and Ag's filled d levels too high, so such a compound's gap is typically 0.6 to 1.1 eV too narrow, and can close."], "caution": "Some of these results are doubtful; see the notes after them.", "values": {"host_band_gap_eV": 0.54, "stable_charges": [0], "further_charges_may_be_stable": true, "transition_levels": []}, "structure": {"cell": {"a": 13.449, "b": 7.629, "c": 7.246}, "sites": [["Ag", "8b", 0.1559, 0.1683, 0], ["Sn", "4a", 0, 0.3402, 0.494], ["Te", "8b", 0.1681, 0.1746, 0.379], ["Se", "4a", 0, 0.3385, 0.8631]], "relaxed_in": "r²SCAN+rVV10", "starting_structure": "a calculated one from the Alexandria database"}, "ground_state": {"method": "r²SCAN+rVV10", "program": "our DFT code", "energy_above_hull_meV_per_atom": 58, "magnetic_order": "none"}, "notes_on_the_results": {"notes": ["Charges from +2 to 0 were calculated, in a supercell of 48 atoms whose images lie 10.5 Å apart. There, at one mean-value k-point, away from Γ, VASP relaxed six defect structures with PBEsol, and then, with r²SCAN+rVV10, the best at each charge that the defect held. A relaxation stops, often at its first step in the second functional, once it is predicted to gain under 4 meV more in the first or 8 meV in the second, and that gain is counted. One that runs out of steps may have up to 50 meV left. The size correction (after Kumagai and Oba) uses a static permittivity of 12.0 to 14.3 by axis, from our DFT code's perturbation theory with r²SCAN. That functional gives this crystal a direct gap of only 0.20 eV, so the permittivity is a rough one, from a coarse k-mesh that avoids the points of high symmetry.", "VASP then ran HSE06 on one of the defect's structures and on the perfect cell, with the atoms held. Those are the states that were stable in r²SCAN or might become so, and the hybrid hasn't tested any other charge. The valence-band top is the perfect cell's highest level, moved by r²SCAN's step from its k-point to the true top, and the gap of 0.5 eV is HSE06's by our DFT code. These values leave out spin–orbit coupling, which narrows the ground state's gap by 0.09 eV.", "The defect is neutral at every Fermi level, with no level found in the gap. No positive state was found to be stable in the gap. No negative state was found to be stable in the gap.", "Counting from the valence-band top, the study from r²SCAN+rVV10's energies, in the same gap, has no level in the gap.", "At a charge of 0, its nearest Sn (at first 2.72 Å away) moves about 0.65 Å inwards, and its 3 nearest Ag (at first 2.75 to 2.79 Å away) move about 0.7 Å outwards.", "No run was made at a negative charge, since the search stops where PBEsol shows no level of the defect's own for more electrons, so such a state isn't ruled out."]}, "run_times": {"this_property": ["Our DFT code, r²SCAN single point, 2 runs (12 atoms): 32 s (36 k-points) and 43 s (5×5×5 k-mesh) on 4 vCPUs (Intel Xeon).", "Our DFT code, r²SCAN single point with band energies, 2 runs (12 atoms, 72 k-points): 37 s (bands at 11 k-points) and 3.5 min (bands at 76 k-points) on 4 vCPUs.", "Our DFT code, HSE06 single point with band energies, 2 runs (12 atoms, 48 k-points): 4.6 min (bands at 2 k-points) and 5.1 min (bands at 4 k-points) on 16 vCPUs (AMD EPYC).", "Our DFT code, HSE06 single point (12 atoms, 48 k-points): 3.4 min on 16 vCPUs (AMD EPYC).", "Our DFT code, r²SCAN single point with band energies (12 atoms, 64 k-points, bands at 4 k-points): 21 s on 4 vCPUs (AMD EPYC).", "Our DFT code, r²SCAN DFPT permittivity and Born charges with their ground state (12 atoms, 3×3×3 k-mesh): 3.4 min on 16 vCPUs (AMD EPYC).", "Our DFT code, r²SCAN DFPT Γ-point phonons with their ground state (12 atoms, 3×3×3 k-mesh): 40 min on 16 vCPUs (AMD EPYC).", "pydefect, finite-size charge corrections, 3 runs: 2 to 3 s each on 4 vCPUs (AMD EPYC), summing to 7 s.", "Its runs, timed or not, include those on the perfect crystal, and the semilocal search for the defect's structures."]}}